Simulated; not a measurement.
{"formula": "SrLaIn2", "space_group": "P4/mmm", "property": "Bader charges", "method": {"name": "r²SCAN, with Bader's analysis of the density", "program": "our DFT code", "known_error": "In our tests on over 100 crystals, our DFT code's and VASP's mean charges of an element differed by 0.01 e in the median, and by about 0.3 e at most, in perchlorates, where our DFT code's match a calculation with all the electrons."}, "notes": ["A Bader charge is not an oxidation state: in a salt it's usually smaller, and in an alloy it also counts how the atoms share the space.", "Our own script averages the atoms' charges, and gives any maximum of the density on a bond between two like atoms of a non-metal or metalloid to those atoms.", "Electrons between the atoms, as in an electride, count as an atom's unless the density has a maximum there."], "caution": "The crystal's structure or ground state is in some doubt; see the notes after the results.", "values": {"mean_charges_e": {"Sr": 1.27, "La": 1.25, "In": -1.26}, "mean_basin_volumes_Å3": {"Sr": 21.1, "La": 27.2, "In": 40.0}}, "structure": {"cell": {"a": 5.662, "c": 4.006}, "sites": [["Sr", "1a", 0, 0, 0], ["La", "1c", 0.5, 0.5, 0], ["In", "2e", 0, 0.5, 0.5]], "relaxed_in": "r²SCAN", "starting_structure": "a calculated one from the Alexandria database"}, "ground_state": {"method": "r²SCAN", "program": "our DFT code", "energy_above_hull_meV_per_atom": 31, "magnetic_order": "none"}, "notes_on_the_results": {"notes": ["The remaining notes are on the crystal's structure and ground state.", "Another structure of this formula, one built by analogy with a form of SrLaGa₂, in space group P2_1/m, lies 24 meV per atom below the crystal."]}, "run_times": {"this_property": ["Our DFT code, r²SCAN single point with Bader charges (4 atoms, 1,620 k-points): 16 s on 4 vCPUs (AMD EPYC)."]}}